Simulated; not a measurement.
{"formula": "GaV4S8", "space_group": "F-43m", "property": "relaxed structure and ground state", "method": {"name": "optB88-vdW", "program": "VASP 6.6.1", "in_general": "The crystal is relaxed with density functional theory in VASP, a plane-wave PAW code, using optB88-vdW, a nonlocal van der Waals functional, with spin. DFT starts from a learned potential's guess (PET-MAD or PET-OMat) where that lies near the starting structure, and from the starting structure too where the guess goes far. A few collinear magnetic orders are tried wherever a moment survives, and the relaxation keeps the starting symmetry unless such an order lowers it. All this is at 0 K, for perfectly ordered crystals, without zero-point energy, spin–orbit coupling or a Hubbard U. VASP gives the energies, forces and stresses, and our own optimiser moves the atoms and the cell, with the stress corrected for the finite cutoff.", "caveats": ["This functional's exchange is a GGA's, which makes a magnetic insulator's gap far too narrow, or closes it. In our test rev-vdW-DF2 gave NiCl₂ 1.0 eV, where HSE06 gave 4.2.", "The ground state's runs didn't search the filling of the open d or f shell, so a state of lower energy, perhaps with a gap, may have been missed."]}, "notes": ["This functional's exchange is a GGA's, which makes a magnetic insulator's gap far too narrow, or closes it. In our test rev-vdW-DF2 gave NiCl₂ 1.0 eV, where HSE06 gave 4.2."], "values": {"volume_Å3_per_atom": 17.66, "density_g_per_cm3": 3.83, "formation_energy_eV_per_atom": -1.036, "band_gap_eV": 0.0, "magnetic_order": "ferromagnetic", "net_spin_moment_μB_per_formula_unit": 5.0, "largest_atomic_spin_moment_μB": 1.08}, "structure": {"cell": {"a": 9.719}, "sites": [["Ga", "4a", 0, 0, 0], ["V", "16e", 0.3937, 0.3937, 0.3937], ["S", "16e", 0.1365, 0.1365, 0.1365], ["S", "16e", 0.6291, 0.6291, 0.6291]], "relaxed_in": "optB88-vdW", "starting_structure": "a measured one from the Crystallography Open Database", "before_relaxation": {"space_group": "F-43m", "cell": {"a": 9.661}, "sites": [["Ga", "4a", 0, 0, 0], ["V", "16e", 0.394, 0.394, 0.394], ["S", "16e", 0.1358, 0.1358, 0.1358], ["S", "16e", 0.6293, 0.6293, 0.6293]]}}, "measured": ["Measured at an unlisted temperature: a = 9.661 Å (Pocha et al., Chemistry of Materials 12, 2882, 2000; COD 4002263). The relaxed volume is 1.8% larger. In the measured cell, the relaxed fractional coordinates put every atom within 0.02 Å of its measured place."], "notes_on_the_results": {"notes": ["Relaxed GaV₄S₈: space group F-43m, 13 atoms in the primitive cell, 17.66 Å³ per atom, 3.83 g/cm³", "Neighbours: Ga has 4 S at 2.30 Å [GaS₄ tetrahedron]. V has 6 S (3 at 2.31 and 3 at 2.53 Å) and 3 V at 2.92 Å [VS₆ octahedron, angles 76 to 100°]. S1 has 1 Ga at 2.30 Å and 3 V at 2.53 Å. S2 has 3 V at 2.31 Å.", "Formation energy: −1.036 eV per atom, from α-Ga (space group Cmce), bcc V (space group Im-3m) and orthorhombic S₈ (space group Fddd).", "Magnetism: ferromagnetic, with a net moment of 5.00 μB per formula unit (μ₀M = 0.254 T). The moments within atomic spheres, whose radii are about 0.4 of each atom's shortest bond and so grow with it, are V 1.08, S1 −0.03, S2 −0.04 μB.", "This is the lowest state found from seven collinear starts. On the structure relaxed from parallel spins, rougher runs with fewer k-points give the states these energies in meV per V, by the share of V–V pairs that are opposed: parallel, 0; none at 2.92 Å, half at 3.95 Å and half at 5.97 Å, +10.3; none at 2.92 Å, 2/3 at 3.95 Å and 2/3 at 5.97 Å, +12.9; 2/3 at 2.92 Å, 2/3 at 3.95 Å and 1/3 at 5.97 Å (0.6 μB on V), +33. The list leaves out further states, from +34 up.", "The V ions lie on a symmetry axis with their d level partly filled, and no run started from a Jahn–Teller distortion that alternates from ion to ion. So optB88-vdW could have missed a gap that needs such a distortion, or an order of the orbitals or charges.", "Band gap (optB88-vdW): none, so it is a metal. The density of states at the Fermi level, averaged over about 0.1 eV, is 0.27 per eV per atom. Its spin polarisation is 99%, in favour of the minority spin. It is a half-metal: the majority spin has a gap of 0.89 eV, with the Fermi level 0.21 eV above the gap's lower edge."]}, "run_times": {"this_calculation": ["VASP, optB88-vdW single point, 10 runs (13 atoms): from 44 s (5×5×5 k-mesh, light settings) to 3.0 min (6×6×6 k-mesh, spin-polarised) on 16 vCPUs, summing to 16 min.", "VASP, optB88-vdW single point, 5 runs (26 atoms, spin-polarised): from 2.4 min (64 k-points, light settings) to 7.6 min (108 k-points) on 32 vCPUs, summing to 22 min.", "The learned potential PET-OMat, finite-difference Hessian to precondition DFT's relaxation, 5 runs: from 10 s (13 atoms) to 16 s (26 atoms) on 4 vCPUs (AMD EPYC), summing to 69 s.", "VASP, optB88-vdW relaxation, 3 runs (13 atoms, 5×5×5 k-mesh, 4 steps): from 3.3 min to 6.3 min (spin-polarised) on 16 vCPUs (AMD EPYC), summing to 15 min.", "VASP, optB88-vdW relaxation, 2 runs (26 atoms, 75 k-points, spin-polarised, 4 steps): 18 min each on 32 vCPUs (AMD EPYC).", "VASP, optB88-vdW single point with band energies, 2 runs (13 atoms, 6×6×6 k-mesh, spin-polarised): 5.4 min (bands at 32 k-points) and 10 min (bands at 84 k-points) on 16 vCPUs (AMD EPYC).", "Together these used 44 vCPU-hours."]}}